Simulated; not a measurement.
{"formula": "MgGeAs2", "space_group": "I-42d", "property": "point defect", "of": {"defect": "Cr on Mg's site"}, "method": {"name": "HSE06 supercell at one k-point, with the atoms relaxed from where r²SCAN left them after a search in PBEsol, and corrected for its size, with r²SCAN's changes of energy in a larger supercell of 96 atoms", "program": "VASP 6.6.1, with our DFT code for the band gap and the permittivities, and pydefect 0.10.1 for the correction", "known_error": "Twelve levels of V to Ni in five semiconductors, none an oxide or halide, lay 0.2 eV too near the valence band on average and up to 0.75; those tests had no larger supercell and no relaxation in the hybrid."}, "notes": ["Charges from +4 to −4 were calculated, in a supercell of 48 atoms whose images lie 10.9 Å apart. There, at one mean-value k-point, away from Γ, VASP relaxed 45 defect structures with PBEsol, and then, with r²SCAN, the best at each charge that the defect held. A relaxation stops, often at its first step in the second functional, once it is predicted to gain under 4 meV more in the first or 8 meV in the second, and that gain is counted. One that runs out of steps may have up to 50 meV left. The size correction (after Kumagai and Oba) uses a static permittivity of 11.9 to 12.5 by axis.", "Where Cr has a partly filled d or f shell, its levels are less sure, since its starting structures and spins are r²SCAN's, and a hybrid too can misplace such a shell.", "Only the nearest neighbours are listed, so longer bonds may be left out.", "The remaining notes are on the crystal's structure and ground state.", "The gap in r²SCAN is typically 20 to 30% too narrow, by our tests."], "caution": "Some of these results are doubtful; see the notes after them.", "structure": {"cell": {"a": 5.962, "c": 11.097}, "sites": [["Mg", "4a", 0, 0, 0], ["Ge", "4b", 0, 0, 0.5], ["As", "8d", 0.2752, 0.25, 0.125]], "relaxed_in": "r²SCAN", "starting_structure": "a calculated one from the Materials Project"}, "values": {"host_band_gap_eV": 1.53, "stable_charges": [1, 0, -1], "transition_levels": [{"charges": "+1/0", "above_valence_band_eV": 0.03, "below_conduction_band_eV": 1.5}, {"charges": "0/-1", "above_valence_band_eV": 1.29, "below_conduction_band_eV": 0.24}], "capture_of_a_carrier": {"charge_before": -1, "captures": "hole", "zero_phonon_line_eV": 1.29, "relaxation_energy_eV": 0.11, "mean_phonon_energy_meV": null, "huang_rhys_factor": null, "classical_barrier_to_nonradiative_capture_eV": null, "emission_peak_if_radiative_eV": 1.17, "emission_width_at_300_K_eV": 0.18}}, "ground_state": {"method": "r²SCAN", "program": "our DFT code", "energy_above_hull_meV_per_atom": 8, "magnetic_order": "none"}, "notes_on_the_results": {"notes": ["VASP then relaxed the perfect cell and eight of the defect's structures in HSE06, on the same lattice. The perfect cell's atoms moved by up to 0.02 Å, which gained 0.01 eV, and the defect's structures were given the same moves beforehand. The valence-band top is the perfect cell's highest level, moved by r²SCAN's step from its k-point to the true top. The gap of 1.53 eV is HSE06's by our DFT code on r²SCAN's structure, plus the 0.02 eV by which relaxing widened it at the cell's k-point.", "With r²SCAN, VASP also relaxed the states that are stable or nearly so in a larger supercell, of 96 atoms whose images lie 13.8 Å apart, and corrected them likewise. That changed their energies by +0.01 eV at +2, +0.04 eV at +1, −0.03 eV at 0 and −0.02 eV at −1. HSE06 wasn't run in that cell, and its energies at those charges are given the same changes.", "As the Fermi level rises through the gap, the defect's charge goes from +1 to 0, then −1. (+1/0) lies 0.03 eV above the valence-band top and 1.50 eV below the conduction-band bottom. (0/−1) lies 1.29 eV above the valence-band top and 0.24 eV below the conduction-band bottom.", "Counting from the valence-band top, the study from r²SCAN's energies, in HSE06's gap of 1.51 eV on r²SCAN's structure, has (+1/0) at 0.22 eV; (0/−1) at 1.16 eV.", "At a charge of +1, with three unpaired electrons and 85% of the atoms' spin on one Cr, it has 4 As at 2.50 to 2.55 Å, where Mg had 4 As at 2.62 Å. At a charge of 0, with four unpaired electrons and 92% of the atoms' spin on one Cr, it has 4 As at 2.55 Å, where Mg had 4 As at 2.62 Å. At a charge of −1, with five unpaired electrons and 91% of the atoms' spin on one Cr, it has 4 As at 2.55 Å, where Mg had 4 As at 2.62 Å.", "In HSE06 some of the charge is in a band at a charge of +4, so that state is left out.", "The defect's own relaxation in HSE06 gained 0.04 eV at +2, 0.03 eV at +1, 0.03 eV at 0, 0.02 eV at −1, 0.04 eV at −2, 0.12 eV at −3 and 0.16 eV at −4.", "At a charge of −1 the defect can capture a hole from the valence-band top, which frees 1.29 eV. The atoms then move, by 2.3 amu^½ Å in mass-weighted distance, and give 0.11 eV to phonons, so the emission peaks at 1.17 eV. Of that relaxation, 0.03 eV is the correction for the cell's size, mostly for the ions' polarisation beyond it. The motion and its forces are only those within the cell. They relax too little within the cell for the phonons' energy to be told from noise, but by a classical estimate the band is 0.18 eV wide at half its height at 300 K. As it came, that energy is 22 meV, for a Huang–Rhys factor of 5.0, which is only for information. The two states' parabolas cross 3.1 eV up, which is the classical barrier to capture without light. Any error in HSE06's gap passes into these energies. This isn't the light of a transition within Cr's own d or f shells, which wasn't calculated. With so little relaxation the barrier can't be told from noise either. In our one test, HSE06 put the emission of C in GaN 0.6 eV too low.", "The level (+1/0) lies so near the valence-band top that the charge +1 may not be stable."]}, "run_times": {"this_property": ["Our DFT code, r²SCAN single point (8 atoms, 75 k-points): 8 s on 4 vCPUs (AMD EPYC).", "Our DFT code, HSE06 single point with band energies (8 atoms, 75 k-points, bands at 5 k-points): 66 s on 16 vCPUs (AMD EPYC).", "Our DFT code, r²SCAN single point with band energies (8 atoms, 5×5×5 k-mesh, bands at 4 k-points): 11 s on 4 vCPUs (AMD EPYC).", "Our DFT code, r²SCAN DFPT Γ-point phonons, permittivity and Born charges with their ground state (8 atoms, 147 k-points, 8×8×8 k-mesh for the density and further k-points of its own for the field's response): 7.6 min on 4 vCPUs (Intel Xeon Platinum 8259CL).", "pydefect, finite-size charge corrections, 57 runs: 1 to 3 s each on 4 vCPUs, summing to 2.4 min.", "Its runs, timed or not, include those on the perfect crystal, and the semilocal search for the defect's structures."]}}